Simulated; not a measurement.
{"material": "Al0.67Sc0.33N with Lu on 8.33% of the cation sites, stress-free", "series": ["Wurtzites with 4 Lu on cation sites, in a cell of 48 formula units, stress-free: the host changes", "Al0.67Sc0.33N with 4 X on cation sites, in a cell of 48 formula units, stress-free: the element X changes", "Al0.67Sc0.33N with n Lu on cation sites, in a cell of 48 formula units, stress-free: the number n changes"], "method": "Plane-wave PAW DFT in our DFT code, with static nuclei, in a neutral periodic cell of 48 formula units, Al28Sc16Lu4N48. Structures were searched with the learned potential PET-MAD, which also proposed the steps, and relaxed on r²SCAN+rVV10's forces at the k-point (¼, ¼, ¼). Values in r²SCAN, PBEsol and LDA are each relaxed again in that functional, on its own lattice, and HSE06's are single points on the r²SCAN+rVV10 structures. Energies, gaps and charges are taken on four k-points that include Γ, after a search for lower electronic states, which also tries spin in the main method, and in the others if the gap is narrow. A gap is between the last filled and the first empty level there, a defect's included. The smooth cutoff is centred at 570 eV, or 510 eV in HSE06. The cell's size and c/a are free, and it keeps its hexagonal or cubic shape. The cations are in one fixed quasi-random arrangement. Coordinations are Hoppe's effective ones, with their weighted bond lengths. The layered structure is the wurtzite's own cell, relaxed with each column's mean buckling held at zero, so it needn't be a minimum. Rock salt and zinc blende have a quasi-random arrangement of their own. Two cells' levels are lined up by the mean electrostatic potential at their N atoms. There is no vibrational, surface or interface energy.", "known_errors": ["The checks against measurements give mean differences, for r²SCAN+rVV10 unless another method is named. Our marks were set beforehand. A value's is in brackets, and changes between compositions or stresses have to be within 50% of their size, with 80% going the right way.", "The lattice constant a, against AlScN and GaScN films: 0.8% off on 13 values (mark 1%); the changes are 31% off; 9 of 9 go the right way. This met our marks.", "The ratio c/a, against AlScN, AlBN, GaScN and ZnMgO films: 0.9% off on 20 values (mark 1.5%); the changes are 33% off; 12 of 12 go the right way. This met our marks.", "The HSE06 gap, against AlScN, AlBN, AlYN and ZnMgO films: 12% off on 13 values (mark 10%); the changes are 39% off; 7 of 8 go the right way. This missed our marks.", "The dopant's share past which rock salt is lower than wurtzite, against where it first appears in films: 33% off on 4 values (mark 25%). This missed our marks. It's 49% against 35 to 40% in AlScN, 37% against 58% in ZnMgO, and 19% against 30% in AlCrN.", "Other dopants weren't checked, nor the effects of vacancies or strain.", "VASP's r²SCAN+rVV10 differs by 1% on 7 energies (of 339 meV per formula unit on average).", "In undoped crystals, on 33 energies (of 350 meV per formula unit on average), the differences from the RPA are 3% for r²SCAN+rVV10, 5% for r²SCAN, 9% for PBEsol, 6% for LDA and 4% for HSE06.", "A doped cell's stress-free phases are searched twice, the second time harder. So a lower form may remain.", "Another quasi-random arrangement of the dopants changed 36 energies between phases by 5% on average, and 27 meV per formula unit at most."], "energy_over_the_wurtzite_phase_meV_per_formula_unit": {"layered hexagonal (held flat)": {"r²SCAN+rVV10": 72.6, "r²SCAN": 82.8, "PBEsol": 41.1, "LDA": 32.8, "HSE06": 73.7, "methods_agree_on_the_sign": "yes"}, "rock salt": {"r²SCAN+rVV10": 97.0, "r²SCAN": 143.6, "PBEsol": 28.3, "LDA": 6.2, "HSE06": 114.3, "methods_agree_on_the_sign": "yes"}, "zinc blende": {"r²SCAN+rVV10": 130.3, "r²SCAN": 128.0, "PBEsol": 125.2, "LDA": 131.2, "HSE06": 133.4, "methods_agree_on_the_sign": "yes"}}, "lowest_of_these": {"r²SCAN+rVV10": "wurtzite", "r²SCAN": "wurtzite", "PBEsol": "wurtzite", "LDA": "wurtzite", "HSE06": "wurtzite"}, "changes": {"from": "AlN with Sc on 33.3% of the cation sites, stress-free", "the layered hexagonal (held flat) phase's energy over the wurtzite phase's, in meV per formula unit": {"r²SCAN+rVV10": -3.0, "r²SCAN": -3.5, "PBEsol": 0.4, "LDA": 1.8, "HSE06": -0.4, "methods_agree_on_the_sign": "too close to tell"}, "the rock salt phase's energy over the wurtzite phase's, in meV per formula unit": {"r²SCAN+rVV10": -4.9, "r²SCAN": -3.8, "PBEsol": 1.9, "LDA": 2.9, "HSE06": 5.3, "methods_agree_on_the_sign": "no"}, "the zinc blende phase's energy over the wurtzite phase's, in meV per formula unit": {"r²SCAN+rVV10": 26.7, "r²SCAN": 25.9, "PBEsol": 26.3, "LDA": 28.0, "HSE06": 26.5, "methods_agree_on_the_sign": "yes"}, "the wurtzite phase's gap, in eV": {"r²SCAN+rVV10": -0.11, "r²SCAN": -0.12, "PBEsol": -0.08, "LDA": -0.07, "HSE06": -0.15, "methods_agree_on_the_sign": "yes"}, "the wurtzite phase's last filled and first empty levels, in eV": {"HSE06": [0.07, -0.08]}}, "phases": {"wurtzite": {"search": "PET-MAD relaxed 51 starts, of which 51 kept this phase, and r²SCAN+rVV10 refined 2.", "r²SCAN+rVV10": {"a_A": 3.319, "c_A": 5.005, "c_over_a": 1.508, "mean_u": 0.3999, "least_and_most_buckling_of_a_column_A": [0.29, 0.63], "volume_per_cation_site_A3": 23.87, "by_element": {"Al": {"coordination": 4.0, "bond_A": 1.914, "bader_charge_e": 2.49}, "Sc": {"coordination": 4.0, "bond_A": 2.084, "bader_charge_e": 1.88}, "Lu": {"coordination": 4.1, "bond_A": 2.16, "bader_charge_e": 1.92}, "N": {"coordination": 3.7, "bond_A": 1.968, "bader_charge_e": -2.24}}}, "r²SCAN": {"a_A": 3.32, "c_A": 5.029}, "PBEsol": {"a_A": 3.326, "c_A": 4.973}, "LDA": {"a_A": 3.304, "c_A": 4.91}, "gap_eV": {"r²SCAN+rVV10": 3.59, "r²SCAN": 3.63, "PBEsol": 3.11, "LDA": 3.07, "HSE06": 4.43}}, "layered hexagonal (held flat)": {"r²SCAN+rVV10": {"a_A": 3.477, "c_A": 4.352, "c_over_a": 1.251, "mean_u": 0.5, "least_and_most_buckling_of_a_column_A": [0.0, 0.0], "volume_per_cation_site_A3": 22.79, "by_element": {"Al": {"coordination": 4.5, "bond_A": 1.984, "bader_charge_e": 2.5}, "Sc": {"coordination": 4.8, "bond_A": 2.12, "bader_charge_e": 1.88}, "Lu": {"coordination": 4.9, "bond_A": 2.185, "bader_charge_e": 1.92}, "N": {"coordination": 4.5, "bond_A": 2.037, "bader_charge_e": -2.25}}}, "r²SCAN": {"a_A": 3.483, "c_A": 4.36}, "PBEsol": {"a_A": 3.481, "c_A": 4.337}, "LDA": {"a_A": 3.453, "c_A": 4.296}, "gap_eV": {"r²SCAN+rVV10": 1.56, "r²SCAN": 1.59, "PBEsol": 1.15, "LDA": 1.08, "HSE06": 2.38}, "last_filled_and_first_empty_levels'_shifts_from_the_wurtzite_phase_eV": {"HSE06": [1.3, -0.75]}}, "rock salt": {"search": "PET-MAD relaxed 51 starts, of which 51 kept this phase, and r²SCAN+rVV10 refined 2.", "r²SCAN+rVV10": {"a_A": 4.281, "volume_per_cation_site_A3": 19.61, "by_element": {"Al": {"coordination": 5.8, "bond_A": 2.087, "bader_charge_e": 2.52}, "Sc": {"coordination": 5.9, "bond_A": 2.178, "bader_charge_e": 1.89}, "Lu": {"coordination": 5.9, "bond_A": 2.226, "bader_charge_e": 1.93}, "N": {"coordination": 5.7, "bond_A": 2.123, "bader_charge_e": -2.26}}}, "r²SCAN": {"a_A": 4.288}, "PBEsol": {"a_A": 4.277}, "LDA": {"a_A": 4.241}, "gap_eV": {"r²SCAN+rVV10": 1.31, "r²SCAN": 1.34, "PBEsol": 0.83, "LDA": 0.74, "HSE06": 2.09}, "last_filled_and_first_empty_levels'_shifts_from_the_wurtzite_phase_eV": {"HSE06": [1.18, -1.16]}}, "zinc blende": {"search": "PET-MAD relaxed 51 starts, of which 51 kept this phase, and r²SCAN+rVV10 refined 2.", "r²SCAN+rVV10": {"a_A": 4.59, "volume_per_cation_site_A3": 24.18, "by_element": {"Al": {"coordination": 4.0, "bond_A": 1.919, "bader_charge_e": 2.48}, "Sc": {"coordination": 4.0, "bond_A": 2.079, "bader_charge_e": 1.86}, "Lu": {"coordination": 4.0, "bond_A": 2.15, "bader_charge_e": 1.9}, "N": {"coordination": 3.8, "bond_A": 1.972, "bader_charge_e": -2.23}}}, "r²SCAN": {"a_A": 4.597}, "PBEsol": {"a_A": 4.59}, "LDA": {"a_A": 4.551}, "gap_eV": {"r²SCAN+rVV10": 2.99, "r²SCAN": 3.02, "PBEsol": 2.57, "LDA": 2.56, "HSE06": 3.78}, "last_filled_and_first_empty_levels'_shifts_from_the_wurtzite_phase_eV": {"HSE06": [-0.08, -0.73]}}}, "r²SCAN+rVV10_structure_of_the_wurtzite_phase": {"cell_A": [[9.956, 0.0, 0.0], [0.0, 11.496, 0.0], [0.0, 0.0, 10.011]], "fractional_positions": {"Al": "0.9986 0.0085 0.0031; 0.1651 0.2397 0.0076; 0.9971 0.1568 0.2522; 0.9937 0.0031 0.5029; 0.1541 0.2463 0.5001; 0.9962 0.1546 0.7532; 0.1588 0.9266 0.2550; 0.9956 0.5012 0.5098; 0.9947 0.6740 0.7541; 0.1605 0.9225 0.7525; 0.3350 0.1684 0.2638; 0.5079 0.4077 0.2649; 0.5113 0.2459 0.5008; 0.3379 0.4946 0.0185; 0.4993 0.7569 0.0010; 0.5091 0.9231 0.2583; 0.5116 0.7560 0.5050; 0.5010 0.9152 0.7467; 0.8366 0.2392 0.0034; 0.6674 0.1609 0.2568; 0.6719 0.9981 0.5055; 0.8335 0.2358 0.5035; 0.6731 0.1565 0.7486; 0.8306 0.9261 0.2576; 0.6711 0.5066 0.5085; 0.8310 0.7543 0.5123; 0.6681 0.6807 0.7493; 0.8373 0.9237 0.7470", "Sc": "0.1639 0.4031 0.2416; 0.9987 0.4929 0.9953; 0.1662 0.7578 0.9848; 0.1622 0.7562 0.5078; 0.3286 0.0009 0.0084; 0.4980 0.2496 0.9980; 0.3350 0.9974 0.4810; 0.3316 0.1579 0.7331; 0.5014 0.4152 0.7316; 0.3392 0.6778 0.2372; 0.3353 0.5008 0.4774; 0.3438 0.6704 0.7502; 0.6663 0.0003 0.9932; 0.8274 0.4041 0.2585; 0.8304 0.7655 0.9873; 0.6638 0.6739 0.2517", "Lu": "0.1711 0.4111 0.7514; 0.9948 0.6742 0.2475; 0.8324 0.4052 0.7324; 0.6616 0.5030 0.9901", "N": "0.9955 0.0000 0.1950; 0.1656 0.2248 0.1982; 0.9951 0.1628 0.4411; 0.1477 0.4097 0.4565; 0.0002 0.9976 0.6915; 0.1474 0.2335 0.6866; 0.0016 0.1675 0.9461; 0.1807 0.4055 0.9784; 0.9925 0.4933 0.1996; 0.1700 0.7724 0.1955; 0.9856 0.6632 0.4642; 0.1471 0.9255 0.4418; 0.0022 0.5173 0.7024; 0.1574 0.7584 0.7212; 0.9949 0.6662 0.9468; 0.1528 0.9330 0.9408; 0.3370 0.0039 0.2281; 0.5019 0.2460 0.2127; 0.3332 0.1830 0.4561; 0.5209 0.4094 0.4581; 0.3316 0.9812 0.6926; 0.5180 0.2369 0.6904; 0.3223 0.1684 0.9425; 0.4803 0.4176 0.9390; 0.3483 0.4905 0.2169; 0.5039 0.7727 0.1881; 0.3470 0.6834 0.4513; 0.5211 0.9126 0.4458; 0.3365 0.5059 0.6805; 0.5150 0.7603 0.6915; 0.3450 0.6571 0.9695; 0.4914 0.9096 0.9354; 0.6666 0.0040 0.2040; 0.8326 0.2295 0.1953; 0.6697 0.1604 0.4467; 0.8319 0.4107 0.4772; 0.6666 0.9956 0.6988; 0.8355 0.2185 0.6884; 0.6762 0.1707 0.9377; 0.8344 0.3952 0.9510; 0.6564 0.4947 0.2075; 0.8234 0.7733 0.1943; 0.6719 0.6693 0.4602; 0.8339 0.9182 0.4514; 0.6650 0.5215 0.7015; 0.8343 0.7593 0.7057; 0.6543 0.6849 0.9392; 0.8468 0.9360 0.9335"}}, "run_times": ["one phase's search with PET-MAD, and its r²SCAN+rVV10 relaxations in our DFT code, 6 runs (96 atoms): 98 to 205 s each on 8 vCPUs (AMD EPYC).", "one route's r²SCAN+rVV10 relaxations and elastic bands in our DFT code, with starts and steps from PET-MAD (96 atoms): 736 s on 8 vCPUs (AMD EPYC).", "r²SCAN+rVV10 single points in our DFT code, with a search for lower electronic states and Bader charges (96 atoms): 448 s on 16 vCPUs (AMD EPYC).", "the phases, bands and saddle relaxed again in r²SCAN, in our DFT code, with steps from PET-MAD (96 atoms): 750 s on 8 vCPUs (AMD EPYC).", "r²SCAN single points in our DFT code, with a search for lower electronic states (96 atoms): 222 s on 16 vCPUs (AMD EPYC).", "the phases, bands and saddle relaxed again in PBEsol, in our DFT code, with steps from PET-MAD (96 atoms): 817 s on 8 vCPUs (AMD EPYC).", "PBEsol single points in our DFT code, with a search for lower electronic states (96 atoms): 40 s on 16 vCPUs (AMD EPYC).", "the phases, bands and saddle relaxed again in LDA, in our DFT code, with steps from PET-MAD (96 atoms): 864 s on 8 vCPUs (AMD EPYC).", "LDA single points in our DFT code, with a search for lower electronic states (96 atoms): 36 s on 16 vCPUs (AMD EPYC).", "HSE06 single points in our DFT code, with a search for lower electronic states (96 atoms): 66 s on one H200."]}